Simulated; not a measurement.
{"formula": "KNaGdNbO5", "space_group": "P4/nmm", "property": "relaxed structure and formation energy", "method": {"name": "r²SCAN", "program": "dft", "known_error": "On oxides and halides in our tests, it missed measured formation enthalpies by 0.07 eV per atom and volumes by 1% on average. Its competing phases and elements may have used any of our builds. Put on one zero, their energies agreed within 0.13 meV per atom in nine of ten, but about one magnetic run in fifty ended in another state."}, "notes": ["A learned potential took the relaxation's first steps, and DFT finished it. No distortion of lower symmetry was looked for, except any that an order of spins or orbitals brings, so the crystal may be unstable against one.", "The hull is built from a list of measured and predicted phases of these elements, in the same method. Most of those were relaxed by a learned potential and then loosely by DFT, which in a few left the potential's cell as it was.", "In our tests the cohesive energies of 22 transition metals missed by 0.4 eV per atom on average, and a compound carries its elements' errors in proportion.", "A label such as O1 counts that element's sites, in the structure's order.", "Our list of phases has no other structure of this formula, so none was compared.", "In a wide-gap oxide of Ti, V, Nb, Ta, Mo or W, the gap in r²SCAN is typically 0 to 15% below the measured edge of absorption, by our tests.", "r²SCAN can choose the wrong magnetic order, or give one to a crystal that really has none."], "caution": "Some of these results are doubtful; see the notes after them.", "structure": {"origin_choice": 2, "cell": {"a": 5.659, "c": 8.219}, "sites": [["K", "2a", 0.75, 0.25, 0], ["Na", "2c", 0.25, 0.25, 0.2415], ["Gd", "2b", 0.75, 0.25, 0.5], ["Nb", "2c", 0.25, 0.25, 0.74], ["O", "2c", 0.25, 0.25, 0.9643], ["O", "8j", 0.0179, 0.0179, 0.6675]], "relaxed_in": "r²SCAN", "before_relaxation": {"source": "a calculated one from the Materials Project", "space_group": "P4/nmm", "origin_choice": 2, "cell": {"a": 5.721, "c": 8.369}, "sites": [["K", "2a", 0.75, 0.25, 0], ["Na", "2c", 0.25, 0.25, 0.2419], ["Gd", "2b", 0.75, 0.25, 0.5], ["Nb", "2c", 0.25, 0.25, 0.7386], ["O", "2c", 0.25, 0.25, 0.9629], ["O", "8j", 0.0174, 0.0174, 0.6654]]}}, "values": {"formation_energy_eV_per_atom": -2.904, "energy_above_hull_meV_per_atom": 0, "cohesive_energy_eV_per_atom": 5.86, "band_gap_eV": 3.61, "gap_is_direct": true, "least_direct_gap_eV": 3.61, "density_g_per_cm3": 4.95, "volume_Å3_per_atom": 14.62, "magnetic_order": "ferromagnetic", "kind_of_order_is_decided_in_this_method": false, "net_moment_μB_per_formula_unit": 7.0, "dimensions_of_bonding": 3, "is_polar": false, "nearest_neighbours_Å": {"Nb–O": 1.84, "Na–O": 2.27, "Gd–O": 2.43, "K–O": 2.84}, "neighbours": {"K": "12 O (4 at 2.84 and 8 at 3.39 Å) [distorted KO₁₂ cuboctahedron]", "Na": "5 O (4 at 2.27 and 1 at 2.28 Å) [NaO₅ square pyramid]", "Gd": "8 O at 2.43 Å [GdO₈ cube]", "Nb": "5 O (1 at 1.84 and 4 at 1.95 Å) [NbO₅ square pyramid]", "O1": "1 Nb at 1.84 Å, 1 Na at 2.28 Å and 4 K at 2.84 Å", "O2": "1 Nb at 1.95 Å, 1 Na at 2.27 Å, 2 Gd at 2.43 Å and 2 K at 3.39 Å"}, "shortest_distances_of_other_pairs_Å": {"Gd–Nb": 3.45, "K–Na": 3.46, "Na–Gd": 3.54, "K–Nb": 3.55}, "lowest_mixture_of_other_formulas": [{"formula": "K2Na2Gd4Nb2O13", "space_group": "C2/c", "share_of_atoms": 0.639, "formation_energy_eV_per_atom": -3.089, "structure_is_from": "the Materials Project"}, {"formula": "Na3NbO4", "space_group": "C2/m", "share_of_atoms": 0.148, "formation_energy_eV_per_atom": -2.438, "structure_is_from": "the Materials Project"}, {"formula": "KNbO3", "space_group": "R3m", "share_of_atoms": 0.139, "formation_energy_eV_per_atom": -2.777, "structure_is_from": "the Materials Project"}, {"formula": "K3NbO4", "space_group": "P-1", "share_of_atoms": 0.074, "formation_energy_eV_per_atom": -2.393, "structure_is_by_analogy": true}], "energy_above_that_mixture_meV_per_atom": -7}, "notes_on_the_results": {"notes": ["Another state ties with parallel spins, which are shown by convention.", "The lowest orders that were compared lie within 1 meV per magnetic atom of each other, so in this method the crystal would order only below about 10 K, if at all, unless other pairs of spins couple more strongly.", "Through its 5 O, Na shares edges with 4 Gd, and corners with 5 Nb. Through its 8 O, Gd shares edges with 4 Na, 4 Gd and 4 Nb. Through its 5 O, Nb shares edges with 4 Gd, and corners with 5 Na. That count leaves out K.", "The formation energy is relative to bcc K, bcc Na, ferromagnetic hcp Gd, bcc Nb and O₂ molecules.", "The relaxed crystal is itself among the listed phases, one from the Materials Project, and the Materials Project or the COD lists a sample in its space group.", "The magnetic order is undecided, since the lowest states are too close to rank with confidence.", "The gap depends on the order: in r²SCAN and on the same k-points, another state, with opposed spins and no net moment, has a gap that is 0.31 eV wider.", "The band gap is direct, at Z. Both edges of the gap belong to the majority spin. The valence bands are as high at Γ, to within 0.01 eV."]}, "run_times": {"relaxation_and_ground_state": ["r²SCAN single point, 9 runs (spin-polarised): from 16 s (18 atoms, 36 k-points, light settings) to 35 s (36 atoms, 16 k-points, light settings) on 4 vCPUs (AMD EPYC), summing to 3.9 min.", "r²SCAN single point, 3 runs (36 atoms, spin-polarised): from 12 s (16 k-points, light settings) to 23 s (75 k-points) on 16 vCPUs (AMD EPYC), summing to 49 s.", "r²SCAN relaxation (18 atoms, 36 k-points, spin-polarised, 6 steps): 11 s on 16 vCPUs (AMD EPYC).", "r²SCAN single point with band energies, 2 runs (18 atoms, 150 k-points, spin-polarised): 15 s (bands at 13 k-points) and 19 s (bands at 44 k-points) on 16 vCPUs (AMD EPYC).", "Together these used 40 vCPU-minutes."]}}